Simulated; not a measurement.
{"formula": "Sr2MoO4", "space_group": "Pbca", "property": "band gap", "method": {"name": "HSE06, without phonons or spin–orbit coupling", "program": "dft", "known_error": "In our one test on a magnet of a 4d or 5d metal HSE06's gap was about 2 eV wider than the measured one, and in 44 magnetic insulators of 3d metals it missed by 0.7 eV on average."}, "notes": ["Those differ slightly, which adds to the error of any difference between the runs, and can by itself fail a check.", "HSE06's band edges were sought on its k-mesh, at points where the ground state's bands lie at or near their edges, and where its own levels pointed to a narrower gap. So a place that symmetry doesn't fix is usually taken from those bands, and is only rough.", "An atomic sphere holds only a third to three quarters of a 4d or 5d ion's spin.", "Coordinates of k are in the reciprocal axes of the conventional cell.", "The remaining notes are on the crystal's structure and ground state.", "The crystal's structure is within 0.1 Å of space group Cmce.", "The gap in r²SCAN+U may be too narrow, but a U on Mo or W can also open a gap in a crystal that is really a metal.", "r²SCAN+U can choose the wrong magnetic order, or give one to a crystal that really has none."], "caution": "Some of these results are doubtful; see the notes after them.", "structure": {"cell": {"a": 5.646, "b": 12.471, "c": 5.756}, "sites": [["Sr", "8c", -0.0004, 0.1442, 0.4887], ["Mo", "4a", 0, 0, 0], ["O", "8c", -0.0011, 0.6621, 0.4638], ["O", "8c", 0.2452, 0.5112, 0.7448]], "relaxed_in": "r²SCAN+U (U = 2.7 eV on Mo)", "starting_structure": "a calculated one from the Alexandria database"}, "values": {"band_gap_eV": 1.18, "gap_type": "indirect", "valence_top_at": "zone-boundary point k = (0.5, 0.5, 0.5)", "conduction_bottom_at": "Γ", "least_direct_gap_eV": 1.45, "least_direct_gap_at": "near k = (0.47, 0.06, 0.47)", "sizes_of_the_largest_moments_within_atomic_spheres_μB": {"Mo": 0.96}}, "measured": ["Measured on Sr2MoO4 (I4/mmm): band gap 0 eV (a metal, no gap)."], "ground_state": {"method": "r²SCAN+U", "program": "dft", "energy_above_hull_meV_per_atom": 0, "band_gap_eV": 1.15, "magnetic_order": "antiferromagnetic"}, "notes_on_the_results": {"notes": ["HSE06 can hold up moments and open a false gap in a compound of a 4d or 5d metal that is really a metal, as many ruthenates and molybdates are.", "The remaining notes are on the crystal's structure and ground state.", "Against the structure on which the magnetic orders were first compared, the lowest one's relaxation strains the crystal by up to 1.9% and shifts atoms by up to 0.06 Å."]}, "run_times": {"this_property": ["HSE06 single point with band energies (28 atoms, 18 k-points, bands at 7 k-points, spin-polarised): 2.0 min on 16 vCPUs (AMD EPYC).", "PBEsol+U single point, 2 runs (28 atoms, 8 k-points, spin-polarised): 15 to 18 s each on 4 vCPUs (AMD EPYC).", "PBEsol+U search for the lowest filling of the orbitals (28 atoms, 8 k-points, spin-polarised, light settings): 3.0 min on 4 vCPUs (AMD EPYC).", "HSE06 single point with band energies (28 atoms, 18 k-points, bands at 7 k-points, spin-polarised): 9.4 min on 16 vCPUs (AMD EPYC).", "Together these used 3.3 vCPU-hours."]}}